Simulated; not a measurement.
{"material": "amorphous Si₈₀Al₂₀ oxide", "family": "silicate glasses and oxynitrides", "design": {"base": "Si", "second": "Al", "second_percent": 20, "third": null, "third_percent": 0, "fourth": null, "fourth_percent": 0, "nitrogen": 0}, "nominal_atomic_percent": {"Al": 6.9, "O": 65.52, "Si": 27.59}, "method": "One cell of this glass, which learned potentials quenched from the melt and DFT then relaxed. One cell's values scatter about the glass's. Springs kept the hot anions from pairing. So fast a quench leaves more disorder than a real glass has, and the composition may really crystallise or unmix. VASP then calculated the cells in r²SCAN+rVV10 at one k-point, without spin. A cell counts as relaxed if no force is over 0.15 eV/Å. A learned potential proposes how the ions follow a strain or a field, and directions in which it slides are pinned. That can leave one cell's modulus a fifth too high. The moduli are Voigt's averages, an upper bound. Neighbours are counted within 1.32 times the cation's usual distance to its three nearest anions, and their means are over the cations. The mean bond length averages each kind of bond's median. The formation energy is from the elements' crystals and molecules, whose runs had their own cutoff and k-meshes, with no correction. The electrons' responses are plain r²SCAN's. The spectrum is of independent electrons on a finer mesh, with the empty bands raised by HSE06's shift. Tauc's line is fitted where α is 30,000 to 200,000 per cm, and no gap is given where it ends well below the cells' lowest transitions. The index is at 633 nm, from ε∞ in a finite field, with that spectrum's dispersion.", "check_against_measurements": {"summary": "Against measurements on dense films and bulk glasses of oxides and oxynitrides, this method's mean error, and its root-mean-square error in a change, were: density 1% low and 5% (45 cases); Young's modulus 18% low and 21% (29 cases); index 1% high and 3% (34 cases); dielectric constant κ 3% low and 37% (76 cases); Tauc gap 13% low and 23% (31 cases, and 1 with no value). Over amorphous materials of all sorts, they were 1% high and 2% for 50 bond lengths, and 1% high and 13% for 53 coordination numbers. No formation energy or thermal conductivity was compared.", "properties": {"density": {"bar": "met", "least_change_taken_as_resolved": "12%"}, "Young's modulus": {"bar": "missed, with an error in a change of 21% (23% among films), against a bar of 11% and 64% for predicting no change", "least_change_taken_as_resolved": "26%"}, "refractive index": {"bar": "missed, with an error in a change of 4.1% among films, against a bar of 3.5% and 19% for predicting no change", "least_change_taken_as_resolved": "7%"}, "dielectric constant κ": {"bar": "missed, with an error in a change of 37% (45% among films), against a bar of 15% and 90% for predicting no change", "least_change_taken_as_resolved": "57%"}, "Tauc gap": {"bar": "missed, with an error in a change of 23%, against a bar of 9% and 39% for predicting no change", "least_change_taken_as_resolved": "26%"}, "mean bond length": {"bar": "missed, with an error in a change of 2.7% among films, against a bar of 2% and 22% for predicting no change", "least_change_taken_as_resolved": "4%"}, "mean coordination number": {"bar": "missed, with an error in a change of 13% (15% among films), against a bar of 10% and 69% for predicting no change", "least_change_taken_as_resolved": "17%"}}}, "atoms_in_the_cell": {"Al": 6, "O": 63, "Si": 27}, "density_g_per_cm3": 2.162, "youngs_modulus_gpa": 53.315, "mean_coordination": 4.121, "mean_bond_length_angstrom": 1.656, "formation_energy_ev_per_atom": -2.965, "static_dielectric_constant": 3.985, "refractive_index": 1.453, "tauc_gap_ev": 7.26, "bulk_modulus_gpa": 39.56, "shear_modulus_gpa": 20.902, "electronic_dielectric_constant": 2.089, "hse06_gap_between_levels_at_gamma_ev": 6.58, "failures": [], "structure_from_the_learned_potential": {"cubic_cell_side_angstrom": 11.396, "positions_angstrom": {"Al": [[1.919, 10.345, 1.03], [3.19, 2.163, 1.782], [8.62, 1.179, 2.074], [8.606, 10.122, 0.321], [5.152, 1.25, 0.161], [5.55, 1.681, 3.247]], "O": [[6.499, 3.646, 7.024], [5.032, 2.261, 1.671], [8.407, 11.174, 10.432], [0.071, 2.951, 7.994], [10.289, 3.389, 10.375], [2.252, 3.598, 1.629], [7.505, 7.394, 2.871], [1.577, 11.313, 11.007], [4.472, 2.218, 6.173], [8.666, 7.875, 5.167], [8.56, 3.914, 5.536], [4.93, 10.436, 7.411], [8.556, 2.153, 0.656], [9.934, 9.051, 0.456], [6.166, 10.234, 9.647], [9.171, 10.215, 6.545], [5.141, 7.571, 1.327], [7.118, 8.75, 7.104], [2.879, 8.899, 0.823], [4.962, 4.678, 5.116], [2.102, 1.726, 8.936], [4.904, 0.017, 3.464], [3.754, 11.272, 9.566], [6.979, 0.558, 2.557], [5.055, 8.822, 5.492], [7.409, 7.247, 0.331], [4.29, 6.986, 3.965], [8.883, 3.318, 8.145], [9.678, 6.083, 3.417], [7.58, 0.452, 8.061], [8.632, 1.346, 5.851], [6.521, 2.566, 4.564], [2.435, 4.185, 7.964], [2.638, 0.31, 2.211], [6.255, 1.388, 10.245], [8.923, 6.862, 9.798], [6.808, 10.905, 5.706], [2.911, 6.031, 6.07], [5.731, 9.188, 3.026], [4.376, 6.056, 8.299], [1.923, 2.336, 6.23], [9.429, 11.04, 1.769], [7.155, 9.589, 1.282], [3.415, 1.721, 11.311], [8.236, 4.737, 11.256], [8.148, 5.729, 7.468], [2.148, 6.848, 8.519], [3.222, 9.446, 3.649], [10.532, 5.329, 8.462], [9.939, 6.442, 0.843], [0.585, 5.562, 2.378], [2.895, 6.296, 1.671], [4.077, 8.689, 9.103], [2.777, 0.269, 4.992], [9.87, 8.737, 3.094], [10.074, 4.0, 1.602], [3.681, 2.289, 3.779], [9.663, 7.823, 7.551], [5.125, 11.051, 0.903], [3.652, 6.773, 10.764], [0.558, 9.997, 2.029], [2.679, 4.9, 3.81], [8.938, 2.216, 3.416]], "Si": [[3.607, 7.181, 9.243], [8.036, 4.177, 7.075], [8.942, 7.519, 3.622], [7.115, 0.184, 9.601], [5.974, 9.709, 6.436], [2.903, 5.686, 7.635], [6.0, 10.621, 2.174], [9.354, 6.445, 8.325], [8.285, 2.504, 4.802], [2.104, 5.049, 2.295], [10.421, 5.505, 2.081], [10.318, 3.737, 8.799], [5.554, 3.343, 5.774], [10.431, 9.647, 1.877], [3.288, 11.062, 3.582], [3.721, 5.674, 4.727], [6.682, 7.961, 1.59], [4.708, 10.144, 8.979], [3.597, 7.465, 0.822], [8.09, 0.038, 6.594], [2.599, 0.817, 10.183], [8.678, 8.652, 6.578], [9.263, 3.522, 0.264], [8.634, 6.324, 11.28], [3.142, 1.829, 5.291], [1.656, 2.778, 7.792], [4.553, 8.566, 4.007]]}}, "structure_relaxed_by_dft": {"cubic_cell_side_angstrom": 11.399, "positions_angstrom": {"Al": [[1.922, 10.354, 1.029], [3.196, 2.162, 1.782], [8.621, 1.184, 2.08], [8.616, 10.135, 0.324], [5.158, 1.268, 0.154], [5.547, 1.68, 3.251]], "O": [[6.496, 3.633, 7.038], [5.034, 2.259, 1.674], [8.411, 11.187, 10.44], [0.079, 2.962, 7.999], [10.286, 3.39, 10.376], [2.258, 3.597, 1.631], [7.499, 7.406, 2.884], [1.569, 11.316, 11.008], [4.474, 2.197, 6.181], [8.666, 7.884, 5.172], [8.548, 3.926, 5.541], [4.928, 10.439, 7.408], [8.552, 2.151, 0.658], [9.944, 9.063, 0.458], [6.172, 10.239, 9.644], [9.178, 10.224, 6.54], [5.138, 7.558, 1.321], [7.126, 8.763, 7.113], [2.884, 8.91, 0.822], [4.965, 4.662, 5.121], [2.114, 1.733, 8.936], [4.911, 0.007, 3.461], [3.756, 11.275, 9.569], [6.985, 0.563, 2.561], [5.081, 8.831, 5.474], [7.413, 7.259, 0.348], [4.32, 6.974, 3.965], [8.886, 3.316, 8.143], [9.666, 6.078, 3.423], [7.585, 0.456, 8.059], [8.637, 1.357, 5.854], [6.517, 2.558, 4.57], [2.446, 4.184, 7.952], [2.642, 0.304, 2.209], [6.257, 1.397, 10.237], [8.92, 6.868, 9.807], [6.813, 10.915, 5.701], [2.924, 6.037, 6.067], [5.729, 9.181, 2.996], [4.381, 6.06, 8.303], [1.923, 2.33, 6.228], [9.432, 11.045, 1.784], [7.161, 9.603, 1.277], [3.415, 1.713, 11.319], [8.232, 4.742, 11.267], [8.134, 5.731, 7.488], [2.147, 6.847, 8.515], [3.23, 9.434, 3.649], [10.527, 5.333, 8.466], [9.935, 6.442, 0.853], [0.579, 5.552, 2.397], [2.879, 6.308, 1.674], [4.077, 8.693, 9.105], [2.785, 0.255, 4.994], [9.871, 8.733, 3.091], [10.073, 4.0, 1.599], [3.691, 2.275, 3.781], [9.667, 7.824, 7.554], [5.133, 11.07, 0.889], [3.64, 6.776, 10.765], [0.562, 10.008, 2.035], [2.691, 4.899, 3.807], [8.935, 2.23, 3.415]], "Si": [[3.605, 7.185, 9.243], [8.028, 4.179, 7.084], [8.939, 7.521, 3.629], [7.119, 0.19, 9.599], [5.981, 9.718, 6.437], [2.911, 5.686, 7.632], [6.006, 10.632, 2.163], [9.348, 6.45, 8.334], [8.281, 2.513, 4.804], [2.102, 5.049, 2.297], [10.419, 5.502, 2.09], [10.32, 3.738, 8.798], [5.553, 3.328, 5.786], [10.436, 9.654, 1.884], [3.293, 11.052, 3.58], [3.734, 5.669, 4.727], [6.673, 7.977, 1.601], [4.709, 10.148, 8.979], [3.592, 7.468, 0.82], [8.095, 0.045, 6.592], [2.599, 0.815, 10.183], [8.685, 8.66, 6.582], [9.259, 3.522, 0.262], [8.629, 6.332, 11.289], [3.143, 1.817, 5.294], [1.661, 2.779, 7.789], [4.564, 8.557, 4.0]]}}, "run_times": ["melt and quench on the learned potential PET-MAD-S 1.6 (with VASP's single points, to correct its pressure), 5 runs (96 to 104 atoms): 5,149 to 7,166 s each on 4 vCPUs (AMD EPYC).", "r²SCAN+rVV10 relaxation in VASP, 6 runs (96 to 104 atoms): 225 to 411 s each on 16 vCPUs (AMD EPYC, Intel Xeon).", "r²SCAN response to a field in VASP, 4 runs (96 to 104 atoms): 1,083 to 2,216 s each on 16 vCPUs (AMD EPYC).", "r²SCAN response to a field in VASP (again, by damped steps, as the Born charges had missed their sum rule), 2 runs (96 to 104 atoms): 1,310 to 2,648 s each on 16 vCPUs (AMD EPYC).", "r²SCAN+rVV10 force constants in VASP, 4 runs (96 to 104 atoms): 459 to 755 s each on 16 vCPUs (AMD EPYC).", "r²SCAN+rVV10 elastic constants in VASP, 6 runs (96 to 104 atoms): 609 to 1,223 s each on 16 vCPUs (AMD EPYC, Intel Xeon).", "HSE06 levels in VASP, 4 runs (96 to 104 atoms): 126 to 217 s each on 16 vCPUs (AMD EPYC).", "r²SCAN optical spectrum in VASP, 4 runs (96 to 104 atoms): 370 to 792 s each on 16 vCPUs (AMD EPYC, Intel Xeon).", "melt and quench on the learned potential PET-MAD-S 1.6 (104 atoms): 3,720 s on 4 vCPUs (Intel Xeon)."]}